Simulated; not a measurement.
{"formula": "SrTiN2", "space_group": "P4/nmm", "property": "point defect", "of": {"defect": "interstitial Sr"}, "method": {"name": "r²SCAN supercell at one k-point, searched from several starting structures in PBEsol, relaxed in VASP, given its energies by single points in our DFT code, corrected for its size, and set against HSE06's band edges", "program": "VASP 6.6.1 for the supercells' structures, with our DFT code for their energies, our DFT code for the band edges and the permittivity, and pydefect 0.10.1 for the correction", "known_error": "This sort of defect wasn't checked systematically, but donors' levels deeper than 0.1 eV were 0.4 eV from measured ones on average, and anion vacancies' 0.6 eV; formation energies were 0.5 eV off for Schottky and Frenkel pairs, nearly all in halides, and a like calculation of neutral oxygen vacancies was 0.8 eV off. All those tests but the oxygen vacancies' had VASP's energies for the supercells, and not our DFT code's. The cells weren't relaxed again in our DFT code, which would usually change the energies only slightly."}, "notes": ["Charges from +2 to 0 were calculated, in a supercell of 64 atoms whose images lie 10.9 Å apart. There, at one mean-value k-point, away from Γ, VASP relaxed six defect structures with PBEsol, and then, with r²SCAN, the best at each charge that the defect held. A relaxation stops, often at its first step in the second functional, once it is predicted to gain under 4 meV more in the first or 8 meV in the second, and that gain is counted. One that runs out of steps may have up to 50 meV left. The size correction (after Kumagai and Oba) uses a static permittivity of 19 to 28 by axis.", "N₂ is taken as no richer than at 1000 K and 1 bar, and all else is at 0 K.", "Only its likeliest places were calculated, so a lower one may have been missed. Only the nearest neighbours are listed, so longer bonds may be left out.", "The remaining notes are on the crystal's structure and ground state.", "The gap in r²SCAN is typically 20 to 30% too narrow, by our tests."], "caution": "Some of these results are doubtful; see the notes after them.", "structure": {"origin_choice": 2, "cell": {"a": 3.879, "c": 7.706}, "sites": [["Sr", "2c", 0.25, 0.25, 0.3382], ["Ti", "2c", 0.25, 0.25, 0.9133], ["N", "2a", 0.75, 0.25, 0], ["N", "2c", 0.25, 0.25, 0.6765]], "relaxed_in": "r²SCAN", "starting_structure": "a calculated one from the Materials Project"}, "values": {"host_band_gap_eV": 1.96, "stable_charges": [2, 1, 0], "further_charges_may_be_stable": true, "transition_levels": [{"charges": "+2/+1", "above_valence_band_eV": 1.93, "below_conduction_band_eV": 0.03, "kind": "shallow donor"}, {"charges": "+1/0", "above_valence_band_eV": 1.95, "below_conduction_band_eV": 0.01, "kind": "shallow donor"}], "formation_energy_with_fermi_level_at_valence_band_top_eV": {"+2": 0.02, "+1": 1.95, "0": 3.9}, "formation_energy_with_fermi_level_in_mid_gap_eV": 1.98, "growth_for_these_energies": {"favours_the_defect": "most", "chemical_potentials_from_elements_at_0_K_eV": {"Sr": 0.0}, "in_equilibrium_with": ["elemental Sr"]}, "opposite_growth": {"chemical_potentials_from_elements_at_0_K_eV": {"Sr": -1.52}, "in_equilibrium_with": ["N₂ gas at 1000 K and 1 bar", "solid TiN from the Materials Project"], "adds_to_formation_energy_eV": 1.52}}, "ground_state": {"method": "r²SCAN", "program": "our DFT code", "energy_above_hull_meV_per_atom": 0, "magnetic_order": "none"}, "notes_on_the_results": {"notes": ["Aligned by the mean electrostatic potential, HSE06's valence-band top lies 0.46 eV below r²SCAN's, and its conduction-band bottom 0.32 eV above r²SCAN's, whose gap is 1.17 eV with the supercell's settings. Unless it is said below, a deep level stays put while those edges move, so its depth changes by that edge's shift.", "The formation energies and levels are from single points in our DFT code with r²SCAN, at the same k-point, on the structures that VASP relaxed: the perfect cell's and the defect's at a charge of +2. The elements' energies are our DFT code's too, as the chemical potentials are. The structures, the spins, the orbitals that decide which states count and the band masses are VASP's. So are r²SCAN's own gap and band edges above.", "The level (+2/+1) is shallow: no deeper state of its electron was found by a search that began in PBEsol, and a hydrogen-like model with a calculated band mass of 0.32 free-electron masses binds it by roughly 0.029 eV. The level (+1/0) is shallow: no deeper state of its electron was found by a search that began in PBEsol, and a hydrogen-like model with a calculated band mass of 0.32 free-electron masses binds it by under 0.01 eV.", "At a charge of +2, it has 4 N at 2.38 Å and 4 Sr at 2.81 Å.", "No run was made at a negative charge, since the search stops where PBEsol shows no level of the defect's own for more electrons, so such a state isn't ruled out."]}, "run_times": {"this_property": ["Our DFT code, r²SCAN single point, 3 runs: from 4 s (8 atoms, 72 k-points) to 20 s (64 atoms, 1 k-point) on 4 vCPUs, summing to 40 s.", "Our DFT code, HSE06 single point with band energies (8 atoms, 128 k-points, bands at 4 k-points): 36 s on 16 vCPUs (Intel Xeon).", "Our DFT code, r²SCAN single point with band energies (8 atoms, 216 k-points, bands at 4 k-points): 6 s on 4 vCPUs (Intel Xeon 6975P-C).", "Our DFT code, r²SCAN DFPT Γ-point phonons, permittivity and Born charges with their ground state (8 atoms, 192 k-points, further k-points of its own for the field's response): 53 s on 4 vCPUs (Intel Xeon 6975P-C).", "pydefect, finite-size charge corrections, 5 runs: 2 to 3 s each on 4 vCPUs (AMD EPYC), summing to 11 s.", "Its runs, timed or not, include those on the perfect crystal, and any on an element, but not those behind its hull of competing phases."]}}